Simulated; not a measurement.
{"formula": "SrBe2MnF8", "space_group": "C2/m", "property": "Bader charges", "method": {"name": "r²SCAN+U (U = 1.7 eV on Mn), with Bader's analysis of the density", "program": "our DFT code", "known_error": "In our tests on over 100 crystals, our DFT code's and VASP's mean charges of an element differed by 0.01 e in the median, and by about 0.3 e at most, in perchlorates, where our DFT code's match a calculation with all the electrons."}, "notes": ["A Bader charge is not an oxidation state: in a salt it's usually smaller, and in an alloy it also counts how the atoms share the space.", "Our own script averages the atoms' charges, and gives any maximum of the density on a bond between two like atoms of a non-metal or metalloid to those atoms.", "The remaining notes are on the crystal's structure and ground state.", "In our tests on five chlorides and bromides, the gap in r²SCAN with a U was up to 1.5 eV too narrow. We have tested no fluoride, whose gap may be several eV too narrow.", "r²SCAN+U can choose the wrong magnetic order, or give one to a crystal that really has none."], "caution": "The crystal's structure or ground state is in some doubt; see the notes after the results.", "structure": {"cell": {"a": 7.869, "b": 5.317, "c": 7.508, "beta": 93.35}, "sites": [["Sr", "2a", 0, 0, 0], ["Be", "4i", 0.3779, 0, 0.7302], ["Mn", "2c", 0, 0, 0.5], ["F", "4i", 0.2558, 0, 0.5658], ["F", "4i", 0.3, 0, 0.9153], ["F", "8j", 0.0114, 0.2566, 0.276]], "relaxed_in": "r²SCAN+U (U = 1.7 eV on Mn)", "starting_structure": "a calculated one from the Alexandria database"}, "values": {"mean_charges_e": {"Sr": 1.77, "Be": 1.78, "Mn": 1.68, "F": -0.88}, "mean_basin_volumes_Å3": {"Sr": 17.5, "Be": 1.3, "Mn": 10.2, "F": 15.4}}, "ground_state": {"method": "r²SCAN+U", "program": "our DFT code", "energy_above_hull_meV_per_atom": 38, "magnetic_order": "ferromagnetic", "kind_of_order_is_decided_in_this_method": false}, "notes_on_the_results": {"notes": ["The remaining notes are on the crystal's structure and ground state.", "The magnetic order is undecided, since the lowest states are too close to rank with confidence.", "The gap depends on the order: in r²SCAN+U and on the same k-points, another state, with opposed spins and no net moment, has a gap that is 0.15 eV wider."]}, "run_times": {"this_property": ["Our DFT code, r²SCAN+U single point with Bader charges (12 atoms, 256 k-points, spin-polarised): 27 s on 16 vCPUs (Intel Xeon)."]}}